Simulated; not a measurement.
{"material": "AlN with Sc on 8.33% of the cation sites, as a (0001) film at +2% biaxial strain", "series": ["AlN with 4 Sc on cation sites, in a cell of 48 formula units, as a film: the strain changes", "AlN with 4 X on cation sites, in a cell of 48 formula units, as a film at +2% strain: the element X changes", "AlN with n Sc on cation sites, in a cell of 48 formula units, as a film at +2% strain: the number n changes"], "method": "Plane-wave PAW DFT in our DFT code, with static nuclei, in a neutral periodic cell of 48 formula units, Al44Sc4N48. Structures were searched with the learned potential PET-MAD, which also proposed the steps, and relaxed on r²SCAN+rVV10's forces at the k-point (¼, ¼, ¼). Values in r²SCAN, PBEsol and LDA are each relaxed again in that functional, on its own lattice, and HSE06's are single points on the r²SCAN+rVV10 structures. Energies, gaps and charges are taken on four k-points that include Γ, after a search for lower electronic states, which also tries spin in the main method, and in the others if the gap is narrow. A gap is between the last filled and the first empty level there, a defect's included. The smooth cutoff is centred at 570 eV, or 510 eV in HSE06. The film is a bulk cell with no surfaces, whose plane is held at this strain from the same composition's stress-free wurtzite phase (positive is tensile). Its height is free. The cations are in one fixed quasi-random arrangement. Coordinations are Hoppe's effective ones, with their weighted bond lengths. The dopants' and vacancies' sites aren't searched again in the reversed state, so it can differ in energy. Uniform reversal is a climbing elastic band on which the columns of atoms along c are held in step. The atoms are otherwise free. A barrier is its top over the starting state. That top wasn't tested for a second unstable direction, so a lower way may lie beside it. The polarisation is half the charge that a reversal moves along c, by Berry phases. Those phases, and the images' and the reversed state's energies, are at (¼, ¼, ¼). The steepest slope is the field along c at which the band's own path would run downhill throughout. Nothing is relaxed in a field, so it only estimates the intrinsic coercive field. Real films switch by nuclei and moving walls, at lower fields. The free path holds no atoms, and its barrier depends on the cell's size. It was searched with PET-MAD, on which its way between the saddles rests. The other methods have only the saddle that is highest in the main one.", "known_errors": ["The checks against measurements give mean differences, for r²SCAN+rVV10 unless another method is named. Our marks were set beforehand. A value's is in brackets, and changes between compositions or stresses have to be within 50% of their size, with 80% going the right way.", "The polarisation, against the remanent one of AlScN, AlBN, AlYN, AlGdN, GaScN and ZnMgO films: 7% off on 15 values (mark 10%); the changes are 37% off; 6 of 6 go the right way. This met our marks.", "The steepest slope of a uniform reversal's energy against its polarisation, in stress-free cells, against alloy films' coercive fields: 4.0 times as large on 9 values (mark 50%). This missed our marks. In clamped AlScN it's 6 times. Films switch by nuclei and moving walls.", "That slope's relative changes, against those of coercive fields: the changes are 39% off; 12 of 14 go the right way. This met our marks.", "Barriers have no measured values. Other dopants weren't checked, nor the effects of vacancies.", "VASP's r²SCAN+rVV10 differs by 1% on 6 barriers (of 228 meV per formula unit on average).", "In undoped crystals, on 24 barriers (of 409 meV per formula unit on average), the differences from the RPA are 3% for r²SCAN+rVV10, 4% for r²SCAN, 8% for PBEsol, 4% for LDA and 2% for HSE06.", "The free path is searched twice, the second time harder, and the lower sound one is kept. ", "Our DFT code warns that the Berry phases' mesh is coarse, but 2×2×4 k-points changed 7 polarisations by 0.2% at most.", "Another quasi-random arrangement of the dopants changed 12 uniform barriers by 4% on average, and 19 meV per formula unit at most."], "starting_state": {"r²SCAN+rVV10": {"a_A": 3.205, "c_A": 4.912, "c_over_a": 1.533, "mean_u": 0.3911, "least_and_most_buckling_of_a_column_A": [0.43, 0.56], "volume_per_cation_site_A3": 21.84, "by_element": {"Al": {"coordination": 4.0, "bond_A": 1.912, "bader_charge_e": 2.5}, "Sc": {"coordination": 4.0, "bond_A": 2.079, "bader_charge_e": 1.9}, "N": {"coordination": 3.9, "bond_A": 1.92, "bader_charge_e": -2.45}}, "mean_stress_in_the_plane_GPa": 8.1}, "gap_eV": {"r²SCAN+rVV10": 4.31, "HSE06": 5.06}}, "uniform_reversal": {"by the layered hexagonal structure": {"motion": "Each buckled layer flattens, and buckles the other way.", "barrier_meV_per_formula_unit": {"r²SCAN+rVV10": 234.2, "r²SCAN": 242.5, "PBEsol": 199.0, "LDA": 197.6, "HSE06": 232.9}, "polarisation_uC_per_cm2": {"r²SCAN+rVV10": 119.1, "r²SCAN": 119.2, "PBEsol": 117.3, "LDA": 118.9}, "steepest_slope_as_a_field_there_and_back_MV_per_cm": {"r²SCAN+rVV10": [25.4, 25.5], "r²SCAN": [25.9, 25.9], "PBEsol": [21.8, 21.9], "LDA": [22.3, 22.4]}, "reversed_state's_energy_meV_per_formula_unit": {"r²SCAN+rVV10": 0.0, "r²SCAN": 0.0, "PBEsol": 0.0, "LDA": 0.0}, "r²SCAN+rVV10": {"anions'_mean_travel_against_the_cations_A": 1.07, "effective_charge_of_an_anion_over_that_travel_e": -3.04, "images": {"charge_switched_uC_per_cm2": [0.0, 8.1, 18.7, 34.2, 54.3, 82.1, 119.1, 155.8, 183.9, 203.6, 218.9, 229.9, 238.2], "energy_meV_per_formula_unit": [0.0, 12.8, 46.5, 99.5, 157.8, 210.5, 234.2, 211.1, 157.7, 100.8, 48.3, 13.2, 0.0], "largest_force_left_eV_per_A": 0.05}}, "top": {"r²SCAN+rVV10": {"a_A": 3.205, "c_A": 4.32, "c_over_a": 1.348, "mean_u": 0.5, "least_and_most_buckling_of_a_column_A": [0.0, 0.0], "volume_per_cation_site_A3": 19.21, "by_element": {"Al": {"coordination": 4.0, "bond_A": 1.882, "bader_charge_e": 2.53}, "Sc": {"coordination": 4.6, "bond_A": 2.045, "bader_charge_e": 1.86}, "N": {"coordination": 4.0, "bond_A": 1.891, "bader_charge_e": -2.47}}, "mean_stress_in_the_plane_GPa": -19.5}, "gap_eV": {"r²SCAN+rVV10": 3.02, "HSE06": 3.9}}}}, "lowest_free_path_found": {"search": "PET-MAD relaxed 10 paths, towards 1 reversed state. The one that was kept, by its r²SCAN+rVV10 top, began as the route by the layered hexagonal structure, taken by single columns. It has 19 high summits in PET-MAD, of which r²SCAN+rVV10 refined 1.", "barrier_meV_per_formula_unit": {"r²SCAN+rVV10": 75.4, "r²SCAN": 72.8, "PBEsol": 72.5, "LDA": 75.0, "HSE06": 72.9}, "r²SCAN+rVV10": {"barrier_eV_per_cell": 3.62, "barrier_over_the_lowest_uniform_one": 0.32, "columns_at_the_top": {"under a fifth of the way": 7, "on their way": 1, "over four fifths of the way": 16}}, "top": {"r²SCAN+rVV10": {"a_A": 3.205, "c_A": 4.949, "c_over_a": 1.544, "mean_u": 0.54, "least_and_most_buckling_of_a_column_A": [-0.58, 0.59], "volume_per_cation_site_A3": 22.01, "by_element": {"Al": {"coordination": 3.9, "bond_A": 1.903, "bader_charge_e": 2.5}, "Sc": {"coordination": 4.0, "bond_A": 2.078, "bader_charge_e": 1.9}, "N": {"coordination": 3.9, "bond_A": 1.912, "bader_charge_e": -2.45}}, "mean_stress_in_the_plane_GPa": 6.1}, "gap_eV": {"r²SCAN+rVV10": 3.95, "HSE06": 4.67}}}, "changes": {"from": "AlN with Sc on 8.33% of the cation sites, as a (0001) film at 0% biaxial strain", "the barrier to uniform reversal by the layered hexagonal structure, in meV per formula unit": {"r²SCAN+rVV10": -144.9, "r²SCAN": -142.8, "PBEsol": -139.8, "LDA": -145.6, "HSE06": -143.0, "methods_agree_on_the_sign": "yes"}, "the barrier on the lowest free path found, in meV per formula unit": {"r²SCAN+rVV10": -8.1, "r²SCAN": -7.1, "PBEsol": -9.1, "LDA": -10.0, "HSE06": -7.5, "methods_agree_on_the_sign": "yes"}, "the polarisation that reverses by the layered hexagonal structure, in μC/cm²": {"r²SCAN+rVV10": -10.2, "r²SCAN": -10.0, "PBEsol": -10.9, "LDA": -11.2, "methods_agree_on_the_sign": "yes"}}, "r²SCAN+rVV10_structure_at_the_top_by_the_layered_hexagonal_structure": {"cell_A": [[9.614, 0.0, 0.0], [0.0, 11.101, 0.0], [0.0, 0.0, 8.64]], "fractional_positions": {"Al": "0.9997 0.0015 0.9730; 0.1658 0.2505 0.9729; 0.0009 0.1671 0.2211; 0.1638 0.4166 0.2190; 0.9958 0.0014 0.4726; 0.1625 0.2506 0.4724; 0.9999 0.1672 0.7244; 0.1622 0.4165 0.7257; 0.9990 0.4999 0.9725; 0.1647 0.7503 0.9721; 0.0021 0.6659 0.2210; 0.1634 0.9159 0.2193; 0.9950 0.4998 0.4729; 0.1610 0.7506 0.4733; 0.9998 0.6654 0.7245; 0.1625 0.9164 0.7262; 0.3318 0.9996 0.9728; 0.5007 0.2461 0.9754; 0.3311 0.1680 0.2192; 0.5005 0.4123 0.2206; 0.5039 0.2467 0.4704; 0.3306 0.1651 0.7264; 0.3316 0.5014 0.9735; 0.4992 0.7516 0.9697; 0.3302 0.6702 0.2187; 0.4999 0.9200 0.2189; 0.5026 0.7519 0.4762; 0.3306 0.6719 0.7262; 0.5020 0.9177 0.7266; 0.6682 0.9995 0.9728; 0.8337 0.2488 0.9733; 0.6683 0.1653 0.2212; 0.8359 0.4122 0.2210; 0.6717 0.9995 0.4728; 0.8337 0.2490 0.4723; 0.6698 0.1624 0.7245; 0.8371 0.4149 0.7247; 0.6698 0.4990 0.9731; 0.8360 0.7516 0.9705; 0.8362 0.9197 0.2210; 0.6726 0.4986 0.4731; 0.8362 0.7518 0.4755; 0.6698 0.6695 0.7243; 0.8353 0.9174 0.7247", "Sc": "0.3319 0.9991 0.4727; 0.5024 0.4140 0.7255; 0.3308 0.5021 0.4703; 0.6675 0.6674 0.2223", "N": "0.0005 0.0029 0.2200; 0.1655 0.2508 0.2202; 0.9993 0.1658 0.4738; 0.1524 0.4125 0.4706; 0.9994 0.0019 0.7256; 0.1660 0.2506 0.7252; 0.0001 0.1674 0.9717; 0.1656 0.4168 0.9745; 0.9982 0.5005 0.2201; 0.1648 0.7499 0.2200; 0.9989 0.6641 0.4744; 0.1513 0.9123 0.4717; 0.9992 0.4998 0.7254; 0.1634 0.7516 0.7255; 0.9996 0.6658 0.9712; 0.1648 0.9166 0.9738; 0.3311 0.0010 0.2172; 0.4999 0.2459 0.2202; 0.3319 0.1790 0.4724; 0.5124 0.4110 0.4684; 0.3308 0.9978 0.7284; 0.5012 0.2348 0.7252; 0.3316 0.1666 0.9732; 0.4998 0.4152 0.9773; 0.3331 0.5011 0.2170; 0.4890 0.7572 0.2202; 0.3322 0.6818 0.4736; 0.5136 0.9139 0.4745; 0.3217 0.5066 0.7275; 0.5006 0.7506 0.7258; 0.3325 0.6685 0.9717; 0.5003 0.9184 0.9709; 0.6680 0.9993 0.2199; 0.8348 0.2473 0.2229; 0.6692 0.1642 0.4711; 0.8343 0.4141 0.4726; 0.6695 0.9980 0.7258; 0.8330 0.2491 0.7228; 0.6685 0.1656 0.9745; 0.8349 0.4142 0.9731; 0.6686 0.4879 0.2199; 0.8463 0.7570 0.2233; 0.6685 0.6660 0.4781; 0.8343 0.9171 0.4733; 0.6803 0.5056 0.7259; 0.8361 0.7523 0.7226; 0.6679 0.6678 0.9681; 0.8346 0.9172 0.9725"}}, "run_times": ["one route's r²SCAN+rVV10 relaxations and elastic bands in our DFT code, with starts and steps from PET-MAD (96 atoms): 563 s on 8 vCPUs (AMD EPYC).", "a search for paths with PET-MAD, and its r²SCAN+rVV10 saddles in our DFT code, 2 runs (96 atoms): 2,157 to 4,871 s each on 16 vCPUs (AMD EPYC).", "r²SCAN+rVV10 single points in our DFT code, with a search for lower electronic states and Bader charges (96 atoms): 223 s on 16 vCPUs (AMD EPYC).", "the phases, bands and saddle relaxed again in r²SCAN, in our DFT code, with steps from PET-MAD (96 atoms): 292 s on 8 vCPUs (AMD EPYC).", "r²SCAN single points in our DFT code, with a search for lower electronic states (96 atoms): 78 s on 16 vCPUs (AMD EPYC).", "the phases, bands and saddle relaxed again in PBEsol, in our DFT code, with steps from PET-MAD (96 atoms): 269 s on 8 vCPUs (AMD EPYC).", "PBEsol single points in our DFT code, with a search for lower electronic states (96 atoms): 18 s on 16 vCPUs (AMD EPYC).", "the phases, bands and saddle relaxed again in LDA, in our DFT code, with steps from PET-MAD (96 atoms): 299 s on 8 vCPUs (AMD EPYC).", "LDA single points in our DFT code, with a search for lower electronic states (96 atoms): 26 s on 16 vCPUs (AMD EPYC).", "HSE06 single points in our DFT code, with a search for lower electronic states (96 atoms): 32 s on one H200.", "r²SCAN+rVV10 single points in our DFT code, with a search for lower electronic states and Berry phases (96 atoms): 499 s on 16 vCPUs (Intel Xeon).", "r²SCAN single points in our DFT code, with a search for lower electronic states and Berry phases (96 atoms): 216 s on 16 vCPUs (AMD EPYC).", "PBEsol single points in our DFT code, with a search for lower electronic states and Berry phases (96 atoms): 62 s on 16 vCPUs (AMD EPYC).", "LDA single points in our DFT code, with a search for lower electronic states and Berry phases (96 atoms): 48 s on 16 vCPUs (AMD EPYC)."]}